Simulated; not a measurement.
{"formula": "K2NpSnO6", "space_group": "Fm-3m", "property": "orbital make-up of the electronic states", "method": {"name": "r²SCAN+U (U = 1 eV on Np), with Löwdin's projections of the states", "program": "dft", "known_error": "We haven't tested it with a U on an f shell, and without a U another choice of orbitals often changes a share by 10 to 60% of itself, and typically moves a centre by 0.1 eV, or by 0.3 for an early metal's d and 0.7 for a metal's p."}, "notes": ["The DFT code projects the states on free atoms' orbitals, made orthogonal by Löwdin's method, and our own script averages over energy, so counts and shares are approximate.", "A shell's centre is the mean energy of the middle 80% of its filled states, over all its element's atoms, and its marks are the means around their 10% and 90% points. Its count includes its share of the bonds, so a formally empty shell has one too.", "What a shell has below the lowest energy that is counted, as in the 2s bands of N, O and F, is left out, so its count can be short.", "Energies are from the valence-band top, and states are counted down to −12 eV, or −17 for K 3p and Sn 5s. A shell may have gaps between its marks, so its centre is a mean and needn't be a level. Weight in a distant band can pull a mark far out, and the centre too.", "The U lowers the filled states of the shell that it acts on and raises the empty ones, so these figures depend on its size.", "In reality the 5f states of Np are much changed by spin–orbit coupling and by correlation, which are left out, so their figures are only a rough guide.", "The shares of the highest filled and the lowest empty state are means over any states that are degenerate with them. Those within 0.3 eV can differ, since a flatter band nearby can outweigh that state.", "The rest of the states lies in shells that aren't named, such as most elements' outer s, or in no orbital, as between the atoms. Most metals' empty p shells aren't projected on, so their neighbours' counts and shares take in part of that weight.", "The d shell of Np is wide enough to take in part of the neighbours' states, so its weight in the filled states can be too high.", "These states are calculated without spin–orbit coupling, which would split Sn 5p.", "The remaining notes are on the crystal's structure and ground state.", "The ground state's moments on neptunium are the spins alone, without the orbital moments that spin–orbit coupling brings. The real moments on neptunium, and their order, may be quite different, or they may vanish.", "With spin–orbit coupling a gap in r²SCAN+U is usually too narrow, so it needn't be nearer the real one than the gap without.", "r²SCAN+U can choose the wrong magnetic order, or give one to a crystal that really has none."], "caution": "The crystal's structure or ground state is in some doubt; see the notes after the results.", "structure": {"cell": {"a": 8.266}, "sites": [["K", "8c", 0.25, 0.25, 0.25], ["Np", "4a", 0, 0, 0], ["Sn", "4b", 0.5, 0.5, 0.5], ["O", "24e", 0.2497, 0, 0]], "relaxed_in": "r²SCAN+U (U = 1 eV on Np)", "starting_structure": "a calculated one from the Alexandria database"}, "values": {"filled_shells": {"K 3p": {"electrons_per_atom": 6.0, "centre_eV": -11.22, "lower_mark_eV": -11.3, "upper_mark_eV": -11.2}, "Np 6d": {"electrons_per_atom": 1.8, "centre_eV": -2.86, "lower_mark_eV": -5.4, "upper_mark_eV": -2.0}, "Np 5f": {"electrons_per_atom": 3.5, "centre_eV": -1.41, "lower_mark_eV": -3.0, "upper_mark_eV": -0.4}, "Sn 5s": {"electrons_per_atom": 0.7, "centre_eV": -6.42, "lower_mark_eV": -12.5, "upper_mark_eV": -4.3}, "Sn 5p": {"electrons_per_atom": 0.9, "centre_eV": -3.62, "lower_mark_eV": -4.6, "upper_mark_eV": -1.8}, "O 2p": {"electrons_per_atom": 4.8, "centre_eV": -1.8, "lower_mark_eV": -4.1, "upper_mark_eV": -0.3}}, "shares_within_0.3_eV_of_the_valence_band_top_percent": {"O 2p": 93, "Np 5f": 2, "the rest": 4}, "shares_within_0.3_eV_of_the_conduction_band_bottom_percent": {"Np 5f": 71, "O 2p": 12, "Sn 5s": 7, "Sn 5p": 1, "the rest": 9}, "shares_of_the_highest_filled_state_percent": {"O 2p": 99, "the rest": 1}, "shares_of_the_lowest_empty_state_percent": {"Np 5f": 74, "O 2p": 10, "Sn 5s": 8, "the rest": 8}}, "ground_state": {"method": "r²SCAN+U", "program": "dft", "energy_above_hull_meV_per_atom": 20, "magnetic_order": "antiferromagnetic"}, "notes_on_the_results": {"notes": ["The highest energy at which K 3p holds most of the states is −11.14 eV, and the next band begins 4.25 eV above that.", "The remaining notes are on the crystal's structure and ground state.", "The electrons with a U may settle in several states, and this is the lowest that a search found in this cell."]}, "run_times": {"this_property": ["r²SCAN+U single point with density of states (20 atoms, 75 k-points, 700-point k-mesh for the density of states, spin-polarised): 66 s on 16 vCPUs (Intel Xeon)."]}}